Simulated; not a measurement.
{"formula": "Ca2SiO4", "space_group": "Pnma", "property": "point defect", "of": {"defect": "Li on Ca's site", "site": ["Ca", "4a", 0, 0, 0]}, "method": {"name": "DD-RSH-CAM supercell at one k-point, with the atoms relaxed from where r²SCAN left them after a search in PBEsol, and corrected for its size, with r²SCAN's changes of energy in a larger supercell of 280 atoms", "program": "VASP 6.6.1, with our DFT code for the band gap and the permittivities, and pydefect 0.10.1 for the correction", "known_error": "Four deep acceptors' levels were 0.4 to 1.2 eV deeper than measured; those tests had no larger supercell and no relaxation in the hybrid."}, "notes": ["This Li has no valence electron left to give once the defect's charge is −1, so at +1 the further holes are on the host's atoms. Only the nearest neighbours are listed, so longer bonds may be left out. An element's sites are numbered in the order in which the structure lists them.", "The remaining notes are on the crystal's structure and ground state.", "The gap in r²SCAN is typically 20 to 30% too narrow, by our tests."], "caution": "Some of these results are doubtful; see the notes after them.", "values": {"host_band_gap_eV": 8.17, "stable_charges": [2, 1, 0, -1], "further_charges_may_be_stable": true, "transition_levels": [{"charges": "+2/+1", "above_valence_band_eV": 1.29, "below_conduction_band_eV": 6.88}, {"charges": "+1/0", "above_valence_band_eV": 1.53, "below_conduction_band_eV": 6.64}, {"charges": "0/-1", "above_valence_band_eV": 2.7, "below_conduction_band_eV": 5.47}], "capture_of_a_carrier": {"charge_before": 0, "captures": "electron", "zero_phonon_line_eV": 5.47, "relaxation_energy_eV": 1.61, "mean_phonon_energy_meV": 76, "huang_rhys_factor": 21.2, "classical_barrier_to_nonradiative_capture_eV": 2.31, "emission_peak_if_radiative_eV": 3.86, "emission_width_at_300_K_eV": 0.87}}, "structure": {"cell": {"a": 11.206, "b": 6.748, "c": 5.075}, "sites": [["Ca", "4a", 0, 0, 0], ["Ca", "4c", 0.2193, 0.25, 0.4903], ["Si", "4c", 0.4036, 0.25, 0.9272], ["O", "4c", 0.0391, 0.25, 0.7028], ["O", "4c", 0.4073, 0.25, 0.2475], ["O", "8d", 0.1623, 0.5555, 0.297]], "relaxed_in": "r²SCAN", "starting_structure": "a measured one from the Crystallography Open Database"}, "ground_state": {"method": "r²SCAN", "program": "our DFT code", "energy_above_hull_meV_per_atom": 0, "magnetic_order": "none"}, "notes_on_the_results": {"notes": ["Charges from +3 to −1 were calculated, in a supercell of 112 atoms whose images lie 12.2 Å apart. There, at one mean-value k-point, away from Γ, VASP relaxed 72 defect structures with PBEsol, and then, with r²SCAN, the best at each charge that the defect held. A relaxation stops, often at its first step in the second functional, once it is predicted to gain under 4 meV more in the first or 8 meV in the second, and that gain is counted. One that runs out of steps may have up to 50 meV left. The size correction (after Kumagai and Oba) uses a static permittivity of 7.2 to 8.1 by axis. Each of two sites of Ca had its own search through the charges. The numbers here are for the site Ca1, on which the defect costs least in r²SCAN, to within 0.05 eV, at a charge of 0.", "VASP then relaxed the perfect cell and six of the defect's structures in DD-RSH-CAM, on the same lattice. The perfect cell's atoms moved by up to 0.03 Å, which gained 0.44 eV, and the defect's structures were given the same moves beforehand. The valence-band top is the perfect cell's highest level, moved by r²SCAN's step from its k-point to the true top, and the gap of 8.2 eV is DD-RSH-CAM's by our DFT code. DD-RSH-CAM's share of exact exchange falls from 100% at short range to 35% at long range, which is the inverse of the crystal's electronic permittivity, and is half way between at 0.3 Å.", "With r²SCAN, VASP also relaxed the states that are stable or nearly so in a larger supercell, of 280 atoms whose images lie 16.6 Å apart, and corrected them likewise. That changed their energies by 0.00 eV at 0 and −0.03 eV at −1. DD-RSH-CAM wasn't run in that cell, and its energies at those charges are given the same changes.", "As the Fermi level rises through the gap, the defect's charge goes from +2 to +1, then 0, then −1. (+2/+1) lies 1.29 eV above the valence-band top and 6.88 eV below the conduction-band bottom. (+1/0) lies 1.53 eV above the valence-band top and 6.64 eV below the conduction-band bottom. (0/−1) lies 2.70 eV above the valence-band top and 5.47 eV below the conduction-band bottom.", "Counting from the valence-band top, the study from r²SCAN's energies, in HSE06's gap of 5.9 eV, has (0/−1) at 1.75 eV. That puts (0/−1) 4.18 eV below HSE06's conduction-band bottom. That study's energy at a charge of 0 isn't plain r²SCAN's, whose self-interaction tends to spread a carrier. The trapped hole's energy is taken from its orbital, as calculated in the same structure without that carrier.", "At a charge of −1, it has 6 O at 2.17 to 2.49 Å, where Ca had 6 O at 2.30 to 2.38 Å. At a charge of 0, with one unpaired electron and 86% of the atoms' spin on one O, it has 5 O at 2.00 to 2.51 Å, where Ca had 6 O at 2.30 to 2.38 Å (of which 1 O is now 2.99 Å away), and lies 0.4 Å off the site. At a charge of +1, it has 5 O at 1.95 to 2.40 Å, where Ca had 6 O at 2.30 to 2.38 Å (of which 1 O is now 2.76 Å away), and lies 0.6 Å off the site, and 2 O atoms have moved 1.0 to 1.1 Å off their sites, and two O have formed a bond of 1.44 Å. At a charge of +2, with one unpaired electron and 86% of the atoms' spin on one O, it has 4 O at 1.86 to 2.49 Å, where Ca had 6 O at 2.30 to 2.38 Å (of which 2 O are now 2.78 to 3.16 Å away), and lies 0.8 Å off the site, and one O atom has moved 0.8 Å towards the defect's site, and two O have formed a bond of 1.51 Å.", "At a charge of +3 the run of a structure that isn't among the stable ones in r²SCAN didn't finish soundly, and is left out.", "The defect's own relaxation in DD-RSH-CAM gained 1.07 eV at +2, 0.16 eV at +1, 0.92 eV at 0 and 0.02 eV at −1. With self-interaction taken out, the study in r²SCAN traps a hole 1.75 eV from the valence-band top, at a charge of 0. Methods can differ by half an eV or more on such a carrier, even on one structure.", "At a charge of 0 the defect can capture an electron from the conduction-band bottom, which frees 5.47 eV. The atoms then move, by 2.6 amu^½ Å in mass-weighted distance, and give 1.61 eV to phonons, so the emission peaks at 3.86 eV. Of that relaxation, 0.36 eV is the correction for the cell's size, mostly for the ions' polarisation beyond it. The motion and its forces are only those within the cell. By the forces that set off that motion, the phonons' mean energy is 76 meV, and so the Huang–Rhys factor is 21. That makes the band 0.82 eV wide at half its height in the cold, and 0.87 eV at 300 K. The two states' parabolas cross 2.3 eV up, which is the classical barrier to capture without light. Any error in DD-RSH-CAM's gap passes into these energies. Stiff modes rule the phonons' mean energy, so the Huang–Rhys factor is a lower bound. This hybrid's light wasn't checked against measurement.", "The levels on the other site are only for information, and are from r²SCAN's energies in the first supercell, counted from HSE06's valence-band top. On Ca2 it costs 0.70 eV more in mid-gap, and has (+2/0) unsettled at 0.16 eV; (0/−1) at 1.77 eV.", "No starting structure put a second hole into the first one's distortion, so a state with two may lie lower than any here, which would deepen its level or add one.", "In the study in r²SCAN, the last hole at a charge of +1 is bound hardly more deeply, if at all, than one that traps itself in the perfect crystal, which gains 0.75 eV with its self-interaction avoided. So it may belong or pass to the host, and that charge may not be stable. In our tests on nine oxides of Zn, Cd or main-group metals, DD-RSH-CAM's gap was always wider than the measured one, by 0.7 eV on average. So this gap may be too wide, and levels may lie nearer one edge or both than is given."]}, "run_times": {"this_property": ["Our DFT code, r²SCAN DFPT permittivity and Born charges with their ground state (28 atoms, 24 k-points, further k-points of its own for the field's response): 17 s on 16 vCPUs (AMD EPYC).", "Our DFT code, RPA@r²SCAN dielectric matrix at one q-point with its ground state (28 atoms, 2 k-points, 1,601 empty bands, 150 eV screening cutoff): 43 s on 16 vCPUs (AMD EPYC).", "Our DFT code, DD-RSH-CAM single point (28 atoms, 18 k-points): 89 s on 16 vCPUs (AMD EPYC).", "Our DFT code, DD-RSH-CAM's screened stand-in single point with band energies (28 atoms, 18 k-points, bands at 8 k-points): 3.7 min on 16 vCPUs (AMD EPYC).", "Our DFT code, r²SCAN single point (28 atoms, 24 k-points): 14 s on 4 vCPUs (AMD EPYC).", "Our DFT code, HSE06 single point with band energies (28 atoms, 18 k-points, bands at 8 k-points): 2.5 min on 16 vCPUs (AMD EPYC).", "Our DFT code, r²SCAN single point with band energies (28 atoms, 64 k-points, bands at 4 k-points): 24 s on 4 vCPUs (AMD EPYC).", "Our DFT code, r²SCAN DFPT Γ-point phonons, permittivity and Born charges with their ground state (28 atoms, 24 k-points, further k-points of its own for the field's response): 63 s on 16 vCPUs (AMD EPYC).", "pydefect, finite-size charge corrections, 102 runs: 2 to 6 s each on 4 vCPUs, summing to 4.4 min.", "Its runs, timed or not, include those on the perfect crystal, and the semilocal search for the defect's structures."]}}